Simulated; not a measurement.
{"material": "amorphous SiO₂/largely crystalline HfO₂ with an oxide layer of 75% Y and 25% La", "family": "dipole layers between amorphous silica and largely crystalline hafnia", "design": {"dopant": "Y", "codopant": "La", "share": 25}, "added_cations_1e14_per_cm2": {"La": 1.81, "Y": 5.44}, "method": "Learned potentials made this structure. NEP89 quenched the two films, and PET-MAD relaxed them, and then, with every mass set to 25 u, melted the middle of the stack at 5000 K, held it at 3200 K for 4.5 ps, cooled it to 1400 K in 9 ps and then to 100 K, and relaxed it. r²SCAN at 500 eV (PAW, Γ point, dipole correction) then relaxed it for up to 12 steps, towards 0.12 eV/Å. Atoms tagged 0 stayed where the potentials put them, and those tagged 2 moved as one body. The undoped stacks' and crystalline oxides' values were calculated beforehand in the DFT code, with the same PAW files. A threshold shift is the vacuum step of a blank, which is the same stack with a layer of HfO₂, less this stack's.", "check_against_measurements": "This method missed its check: for six elements, differences between mean shifts were 0.32 V off, where 0.25 was allowed and predicting no change gives 0.44. That supports a large change's direction, and not its size. The other quantities are unchecked. Measured with Y alone, in other stacks: −0.14 V for 0.1 nm of its oxide, and −0.22 V for 0.7 nm (Zheng et al., IEEE Transactions on Electron Devices, 2022).", "limits": "There is no silicon channel, gate metal or fixed charge, and the layer was put at the interface by hand. The potentials have no explicit long-range electrostatics. PET-MAD's energies favour large dipoles more than r²SCAN's do, so it probably exaggerates differences between layers. The slab's free faces can set its gap. The melt's height is fixed by an assumed volume for each oxide, which the added thickness mostly repeats.", "note": "This is one small glass. Its step scatters from glass to glass by 0.6 to 1.2 V, depending on the layer, so only the mean of many is a prediction. A state's shares are as the DFT code divides it among the atoms, and another division would give other shares.", "zero_of_the_shifts": "The blank only adds HfO₂ to HfO₂, which should shift nothing, yet its vacuum step lies 0.26 ± 0.05 V from that of the stack with no layer, for an unknown cause. So the zero of these shifts is unsure by about that much, and those from the blank were mostly more negative than the measured ones.", "threshold_shift_of_all_cells_V": {"mean": -0.357, "standard_error": 0.072, "cells": 128, "mean_from_the_stack_with_no_layer": -0.092}, "r2SCAN": {"vacuum_step_hafnia_less_silica_eV": -0.351, "slab_gap_eV": 4.047, "highest_filled_state_shares": {"O": 0.95, "Si": 0.0, "Hf": 0.05, "Y": 0.0, "La": 0.0}, "lowest_empty_state_shares": {"O": 0.29, "Si": 0.02, "Hf": 0.1, "Y": 0.04, "La": 0.55}, "threshold_shift_V": -0.599, "largest_force_left_eV_per_angstrom": 0.065, "dopants": {"La": {"effective_coordination_number": 5.92, "oxygen_bond_angstrom": 2.461, "share_of_its_oxygens_on_Si": 0.4, "share_of_its_oxygens_on_Hf": 0.5}, "Y": {"effective_coordination_number": 5.51, "oxygen_bond_angstrom": 2.271, "share_of_its_oxygens_on_Si": 0.5, "share_of_its_oxygens_on_Hf": 0.53}}, "Si_O_Si_bridges": 41, "oxygens_on_one_Si": 14, "O_O_bonds": 0}, "structure_from_the_learned_potentials": {"cell_angstrom": [10.5, 10.5, 29.0], "elements": "O O O O Si O O Si O O O Si O O Si O O Si O O O O O O O O O O Si O Si O Si O O Si O Si O O O O Si O Si O O Si O O Si Si Si O O Si O O O O O Si Si O Si Si O Si Si Si O O O O O O O O O O Hf Hf Hf Hf Hf O Hf O O Hf Hf O O O O O O O O Hf O O O Hf Hf O Hf O O Hf Hf O Hf O O Hf O O O O O O Hf O O Hf Hf Hf O O Hf Hf Hf O Hf O O O O O O O O O O O O O Y La La O O O O O Y O O Y Y Y O Y", "tags": "01000010101100001000110010110110011101110110101010101000111111100011011021212121222121112212122222112212122111122221211112211211211122221111122111111111111111111111", "positions_angstrom": [[1.927, 1.31, 7.627], [6.223, 8.449, 15.708], [3.949, 4.829, 5.856], [0.362, 1.265, 5.506], [1.901, 1.433, 5.995], [4.692, 8.739, 5.372], [4.603, 6.545, 14.463], [2.369, 4.428, 5.986], [0.172, 9.557, 14.301], [0.579, 6.617, 7.43], [0.267, 3.53, 12.267], [3.254, 6.518, 13.548], [9.398, 4.539, 7.207], [5.057, 4.369, 8.057], [8.849, 8.543, 6.052], [2.846, 0.21, 5.48], [1.045, 8.802, 11.864], [0.757, 1.27, 8.744], [10.086, 7.746, 5.331], [2.122, 8.178, 5.851], [8.101, 1.728, 11.205], [7.978, 7.191, 9.76], [7.41, 8.107, 5.419], [7.438, 3.297, 8.432], [5.327, 3.205, 10.284], [5.612, 6.641, 6.666], [4.892, 7.965, 9.648], [2.4, 8.067, 9.871], [5.364, 5.053, 6.626], [9.153, 5.891, 11.828], [4.388, 2.966, 11.599], [6.166, 9.104, 7.49], [8.04, 3.655, 6.955], [2.83, 3.332, 11.29], [10.06, 5.28, 9.449], [8.82, 8.451, 9.204], [9.86, 1.13, 7.939], [9.461, 0.052, 13.936], [4.438, 1.339, 11.808], [0.793, 2.406, 9.896], [2.357, 2.89, 5.433], [8.312, 9.85, 9.838], [7.77, 8.726, 15.398], [6.804, 4.389, 6.145], [1.358, 2.613, 11.453], [1.598, 4.3, 7.442], [3.952, 9.359, 11.658], [5.981, 8.136, 6.182], [6.51, 10.147, 11.714], [1.528, 5.65, 5.232], [5.049, 0.018, 11.168], [9.491, 1.085, 6.352], [6.235, 3.994, 9.248], [8.904, 10.156, 5.9], [3.611, 9.394, 7.678], [0.962, 7.053, 5.913], [5.041, 3.688, 12.846], [10.297, 8.127, 9.745], [9.026, 10.103, 12.418], [1.053, 10.391, 9.595], [7.346, 4.834, 10.273], [8.002, 0.148, 11.252], [3.717, 7.946, 10.794], [8.875, 8.168, 7.626], [4.966, 9.235, 8.569], [0.256, 5.11, 7.945], [3.597, 6.818, 11.946], [8.711, 5.844, 10.272], [3.306, 9.262, 6.079], [1.078, 8.926, 10.262], [5.089, 0.032, 9.537], [8.444, 2.309, 6.132], [2.528, 6.479, 23.706], [4.672, 3.075, 18.417], [2.524, 1.229, 23.709], [2.145, 8.048, 19.625], [6.026, 8.919, 23.765], [0.822, 0.166, 18.12], [4.273, 1.269, 21.755], [8.121, 5.442, 17.959], [9.526, 5.108, 22.235], [4.276, 2.522, 23.339], [0.777, 7.771, 23.337], [9.633, 4.006, 18.392], [7.775, 7.772, 23.337], [0.709, 5.625, 17.826], [0.798, 6.649, 19.676], [9.492, 10.498, 20.04], [7.775, 1.272, 21.754], [0.776, 2.521, 23.338], [0.856, 1.546, 19.65], [2.527, 8.919, 23.769], [9.356, 7.861, 19.393], [0.778, 3.993, 21.949], [0.772, 1.27, 21.753], [2.526, 3.67, 23.767], [9.525, 6.476, 23.707], [7.773, 6.521, 21.752], [2.621, 5.046, 13.835], [2.412, 9.383, 18.274], [6.024, 6.478, 23.707], [9.526, 3.667, 23.76], [0.79, 8.307, 17.323], [2.528, 10.358, 22.24], [9.647, 9.41, 18.123], [6.026, 1.229, 23.709], [6.026, 5.108, 22.236], [8.608, 8.365, 16.734], [6.356, 5.075, 20.065], [7.726, 6.62, 19.562], [4.997, 7.137, 16.58], [7.776, 9.244, 21.949], [6.026, 10.358, 22.239], [9.527, 8.916, 23.76], [6.027, 3.67, 23.764], [7.948, 1.295, 19.56], [4.274, 6.519, 21.75], [2.581, 0.092, 20.079], [2.237, 5.314, 20.072], [2.568, 2.592, 19.913], [3.328, 8.232, 16.844], [4.276, 3.992, 21.95], [4.276, 7.77, 23.337], [3.559, 0.163, 14.846], [5.807, 2.279, 15.697], [7.776, 2.522, 23.338], [1.633, 6.844, 16.253], [4.133, 1.369, 16.167], [4.276, 9.242, 21.95], [8.371, 0.475, 17.722], [4.178, 1.418, 19.674], [6.197, 4.376, 18.229], [9.528, 10.357, 22.237], [0.78, 9.244, 21.95], [2.526, 5.107, 22.237], [7.776, 3.994, 21.948], [6.068, 0.601, 19.987], [1.553, 1.316, 12.391], [3.896, 0.38, 17.91], [6.066, 7.009, 18.32], [0.827, 2.927, 18.111], [9.526, 1.225, 23.71], [0.775, 6.518, 21.752], [0.18, 6.033, 14.993], [9.468, 3.648, 16.37], [8.101, 10.275, 14.899], [8.009, 3.849, 14.194], [9.703, 1.595, 14.332], [7.999, 2.021, 15.88], [8.315, 5.647, 15.556], [0.816, 3.503, 14.647], [2.936, 2.92, 15.84], [9.52, 5.351, 20.071], [9.546, 2.579, 19.86], [7.579, 2.925, 18.232], [2.163, 7.611, 14.145], [2.227, 10.027, 13.345], [8.359, 7.72, 14.25], [3.256, 5.688, 16.727], [4.561, 4.253, 14.837], [2.592, 4.158, 18.303], [8.514, 3.589, 12.176], [5.934, 5.184, 16.364], [10.308, 7.494, 13.224]]}, "structure_after_r2SCAN": {"cell_angstrom": [10.5, 10.5, 29.0], "elements": "O O O O Si O O Si O O O Si O O Si O O Si O O O O O O O O O O Si O Si O Si O O Si O Si O O O O Si O Si O O Si O O Si Si Si O O Si O O O O O Si Si O Si Si O Si Si Si O O O O O O O O O O Hf Hf Hf Hf Hf O Hf O O Hf Hf O O O O O O O O Hf O O O Hf Hf O Hf O O Hf Hf O Hf O O Hf O O O O O O Hf O O Hf Hf Hf O O Hf Hf Hf O Hf O O O O O O O O O O O O O Y La La O O O O O Y O O Y Y Y O Y", "tags": "01000010101100001000110010110110011101110110101010101000111111100011011021212121222121112212122222112212122111122221211112211211211122221111122111111111111111111111", "positions_angstrom": [[1.927, 1.31, 7.627], [6.24, 8.53, 15.44], [3.949, 4.829, 5.856], [0.362, 1.265, 5.506], [1.901, 1.433, 5.995], [4.692, 8.739, 5.372], [4.67, 6.586, 14.244], [2.369, 4.428, 5.986], [0.182, 9.747, 14.146], [0.579, 6.617, 7.43], [0.308, 3.654, 12.179], [3.291, 6.535, 13.392], [9.398, 4.539, 7.207], [5.057, 4.369, 8.057], [8.849, 8.543, 6.052], [2.846, 0.21, 5.48], [1.118, 8.814, 11.785], [0.757, 1.27, 8.744], [10.086, 7.746, 5.331], [2.122, 8.178, 5.851], [8.013, 1.709, 11.058], [7.944, 7.114, 9.725], [7.41, 8.107, 5.419], [7.438, 3.297, 8.432], [5.307, 3.038, 10.168], [5.612, 6.641, 6.666], [4.882, 7.933, 9.58], [2.363, 8.038, 9.75], [5.364, 5.053, 6.626], [9.108, 5.836, 11.821], [4.36, 2.906, 11.481], [6.166, 9.104, 7.49], [8.04, 3.655, 6.955], [2.831, 3.338, 11.136], [10.043, 5.266, 9.445], [8.755, 8.402, 9.197], [9.86, 1.13, 7.939], [9.442, 0.152, 13.672], [4.338, 1.285, 11.772], [0.749, 2.412, 9.874], [2.357, 2.89, 5.433], [8.158, 9.8, 9.726], [7.784, 8.808, 15.135], [6.804, 4.389, 6.145], [1.354, 2.682, 11.395], [1.598, 4.3, 7.442], [3.924, 9.302, 11.575], [5.981, 8.136, 6.182], [6.474, 10.144, 11.715], [1.528, 5.65, 5.232], [5.013, -0.017, 11.153], [9.491, 1.085, 6.352], [6.217, 3.945, 9.243], [8.904, 10.156, 5.9], [3.611, 9.394, 7.678], [0.962, 7.053, 5.913], [5.034, 3.667, 12.68], [10.22, 8.141, 9.804], [9.056, 10.086, 12.184], [1.054, 10.382, 9.558], [7.287, 4.778, 10.289], [7.928, 0.131, 11.124], [3.678, 7.909, 10.684], [8.875, 8.168, 7.626], [4.966, 9.235, 8.569], [0.256, 5.11, 7.945], [3.57, 6.74, 11.776], [8.663, 5.771, 10.273], [3.306, 9.262, 6.079], [1.065, 8.911, 10.192], [5.088, 0.028, 9.527], [8.444, 2.309, 6.132], [2.574, 6.53, 23.399], [4.738, 3.096, 18.158], [2.569, 1.281, 23.402], [2.18, 8.092, 19.364], [6.071, 8.97, 23.458], [0.877, 0.214, 17.81], [4.318, 1.32, 21.448], [8.158, 5.494, 17.684], [9.572, 5.159, 21.928], [4.322, 2.574, 23.032], [0.823, 7.822, 23.03], [9.695, 4.061, 18.103], [7.82, 7.823, 23.03], [0.763, 5.642, 17.539], [0.838, 6.692, 19.392], [9.545, 10.547, 19.733], [7.821, 1.323, 21.447], [0.822, 2.572, 23.031], [0.904, 1.591, 19.346], [2.572, 8.971, 23.462], [9.41, 7.913, 19.099], [0.823, 4.044, 21.642], [0.818, 1.322, 21.446], [2.572, 3.722, 23.46], [9.57, 6.527, 23.4], [7.819, 6.573, 21.445], [2.666, 5.071, 13.725], [2.453, 9.418, 18.016], [6.07, 6.53, 23.4], [9.572, 3.718, 23.453], [0.83, 8.338, 17.06], [2.574, 10.409, 21.933], [9.697, 9.464, 17.83], [6.071, 1.281, 23.402], [6.071, 5.159, 21.929], [8.638, 8.43, 16.452], [6.389, 5.145, 19.766], [7.77, 6.708, 19.269], [5.053, 7.215, 16.359], [7.821, 9.296, 21.642], [6.072, 10.41, 21.932], [9.572, 8.967, 23.453], [6.072, 3.721, 23.457], [8.002, 1.336, 19.258], [4.319, 6.571, 21.443], [2.619, 0.139, 19.783], [2.276, 5.36, 19.772], [2.614, 2.625, 19.615], [3.361, 8.258, 16.604], [4.321, 4.044, 21.642], [4.321, 7.821, 23.03], [3.674, 0.123, 14.646], [5.825, 2.323, 15.506], [7.822, 2.574, 23.03], [1.694, 6.872, 16.026], [4.181, 1.378, 15.937], [4.322, 9.294, 21.643], [8.422, 0.53, 17.428], [4.233, 1.446, 19.39], [6.261, 4.39, 17.979], [9.573, 10.409, 21.93], [0.825, 9.295, 21.643], [2.572, 5.159, 21.93], [7.821, 4.045, 21.641], [6.125, 0.641, 19.684], [1.534, 1.431, 12.396], [3.966, 0.376, 17.653], [6.16, 7.206, 18.075], [0.878, 2.965, 17.79], [9.572, 1.277, 23.403], [0.82, 6.57, 21.445], [0.201, 6.088, 14.757], [9.514, 3.706, 16.063], [8.099, 10.362, 14.648], [7.727, 3.903, 14.086], [9.504, 1.762, 13.866], [7.984, 2.094, 15.63], [8.321, 5.721, 15.304], [0.918, 3.557, 14.531], [2.996, 2.931, 15.611], [9.577, 5.394, 19.768], [9.6, 2.627, 19.551], [7.642, 2.965, 17.936], [2.212, 7.644, 13.975], [2.243, 10.08, 13.226], [8.376, 7.81, 13.986], [3.33, 5.726, 16.499], [4.664, 4.285, 14.661], [2.653, 4.186, 18.038], [8.537, 3.45, 12.194], [5.979, 5.278, 16.177], [10.314, 7.508, 13.034]]}, "run_times": ["melt and quench of 2 cells with the learned potential PET-MAD, 64 runs (164 atoms): 2,254 to 5,238 s each on 4 vCPUs (AMD EPYC, Intel Xeon).", "r²SCAN relaxation, 128 runs (164 atoms): 128 to 759 s each on 16 vCPUs (AMD EPYC, Intel Xeon).", "HSE06 single point, 4 runs (164 atoms): 476 to 512 s each on 16 vCPUs (AMD EPYC)."]}